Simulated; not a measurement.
{"formula": "C20H28N6O6", "space_group": "P-1", "property": "band gap under pressure", "method": {"name": "r²SCAN+rVV10, from cells of slightly less and more volume with the shape and atoms relaxed, at 0 K", "program": "dft", "known_error": "In our tests of r²SCAN on nine mostly stiff crystals without moments, the gap's dE/d ln V was on average 1.0 eV from the measured one and its dE/dP 7 meV per GPa, though a soft crystal's error per GPa can be many times that."}, "notes": ["Its molecules, chains or layers are only weakly bound to one another, so the modulus, and any slope per GPa, is rough.", "The remaining notes are on the crystal's structure and ground state.", "In a crystal of molecules, the gap in r²SCAN+rVV10 was typically 35 to 45% narrower than by G₀W₀ in our tests."], "structure": {"cell": {"a": 4.909, "b": 5.15, "c": 20.157, "alpha": 88.41, "beta": 82.47, "gamma": 90.43}, "sites": [["C", "2i", 0.0036, 0.4692, 0.3337], ["C", "2i", 0.0791, 0.0094, 0.03], ["C", "2i", 0.0811, 0.7063, 0.4357], ["C", "2i", 0.1543, 0.4961, 0.387], ["C", "2i", 0.1661, 0.7458, 0.0554], ["C", "2i", 0.2631, 0.12, 0.2995], ["C", "2i", 0.3206, 0.7577, 0.1161], ["C", "2i", 0.3957, 0.5134, 0.8108], ["C", "2i", 0.4157, 0.1518, 0.3523], ["C", "2i", 0.4346, 0.4932, 0.1324], ["H", "2i", -0.0148, 0.6187, 0.0675], ["H", "2i", 0.0459, 0.8926, 0.9292], ["H", "2i", 0.1615, 0.4004, 0.6746], ["H", "2i", 0.1273, 0.7212, 0.7722], ["H", "2i", 0.1834, 0.8256, 0.1593], ["H", "2i", 0.2624, 0.1325, 0.0161], ["H", "2i", 0.2234, 0.902, 0.5106], ["H", "2i", 0.3112, -0.0337, 0.2642], ["H", "2i", 0.2667, 0.3516, 0.1454], ["H", "2i", 0.296, 0.651, 0.0148], ["H", "2i", 0.448, 0.6725, 0.4709], ["H", "2i", 0.4412, 0.5844, 0.9115], ["H", "2i", 0.417, 0.978, 0.6403], ["H", "2i", 0.4898, 0.8996, 0.1068], ["O", "2i", 0.1379, 0.1747, 0.5656], ["O", "2i", 0.2336, 0.7187, 0.8125], ["O", "2i", 0.4084, 0.3531, 0.7671], ["N", "2i", 0.0589, 0.2809, 0.2902], ["N", "2i", 0.2591, 0.7522, 0.4783], ["N", "2i", 0.3626, 0.3395, 0.396]], "relaxed_in": "r²SCAN+rVV10", "starting_structure": "a measured one from the Crystallography Open Database"}, "values": {"gap_slope_with_pressure_meV_per_GPa": -103, "gap_slope_with_log_volume_eV": 1.33, "least_direct_gap_slope_with_log_volume_eV": 1.02, "hydrostatic_bulk_modulus_GPa": 12.9}, "ground_state": {"method": "r²SCAN+rVV10", "program": "dft", "energy_above_hull_meV_per_atom": 157, "band_gap_eV": 2.87, "magnetic_order": "none"}, "notes_on_the_results": {"notes": ["With 2% less and more volume (steps of 0.02 in ln V), and the shape and atoms relaxed, the pressure changes by +0.28 and −0.24 GPa, which is a bulk modulus of 12.9 GPa. Each 1% of volume changes a by 0.30%, b by 0.47% and c by 0.20%, and the angles too.", "The r²SCAN+rVV10 gap changes by −27 meV when squeezed and by +26 meV when stretched, so dE/d ln V is 1.33 eV and dE/dP is −102.8 meV per GPa.", "The least direct gap changes by −21 meV when squeezed and by +20 meV when stretched, so its dE/d ln V is 1.02 eV and its dE/dP is −79.1 meV per GPa.", "The remaining notes are on the crystal's structure and ground state.", "Its volume ends 9% smaller than in the measured structure from which it began. The calculation leaves out thermal and zero-point expansion."]}, "run_times": {"this_property": ["r²SCAN+rVV10 relaxation in a fixed cell, 9 runs (60 atoms, 80 k-points): from 31 s (1 step) to 3.1 min (10 steps) on 16 vCPUs, summing to 15 min.", "r²SCAN+rVV10 single point with band energies, 3 runs (60 atoms, 24 k-points, bands at 48 k-points): 15 to 27 s each on 16 vCPUs (Intel Xeon), summing to 57 s.", "Together these used 4.3 vCPU-hours."]}}